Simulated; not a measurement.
{"formula": "C4H6N4O8", "space_group": "P-1", "property": "refractive index and optical absorption", "method": {"name": "r²SCAN+rVV10 by independent particles, moved to HSE06's gap, without excitons, local fields, phonons or spin–orbit coupling", "program": "dft", "known_error": "In our tests on three crystals of molecules or rare-gas atoms the refractive index was 6 to 9% too high, partly because their relaxed cells are denser than the measured ones."}, "notes": ["The onsets rest on HSE06's gap, which is too narrow in such crystals, and leave out excitons, which lower a real edge and so take back much of that error, or reverse it. In our two tests, that gap lay 0.3 and 0.4 eV above the measured edge of absorption.", "Coordinates of k are in the reciprocal axes of the conventional cell.", "The remaining notes are on the crystal's structure and ground state.", "In a crystal of molecules, the gap in r²SCAN+rVV10 was typically 35 to 45% narrower than by G₀W₀ in our tests."], "structure": {"cell": {"a": 5.889, "b": 7.085, "c": 11.239, "alpha": 77.47, "beta": 77.4, "gamma": 70.22}, "sites": [["C", "2i", 0.0291, 0.0929, 0.1613], ["C", "2i", 0.0774, 0.6604, 0.6247], ["C", "2i", 0.2226, 0.8075, 0.7742], ["C", "2i", 0.2406, 0.6201, 0.7195], ["H", "2i", 0.027, 0.9626, 0.126], ["H", "2i", 0.0869, 0.1991, 0.0848], ["H", "2i", 0.1104, 0.261, 0.3399], ["H", "2i", 0.0863, 0.516, 0.6021], ["H", "2i", 0.1405, 0.7525, 0.542], ["H", "2i", 0.1572, 0.0409, 0.2268], ["O", "2i", 0.1158, 0.3282, 0.8023], ["O", "2i", 0.1479, 0.0588, 0.599], ["O", "2i", 0.2276, 0.4598, 0.9277], ["O", "2i", 0.3642, 0.8537, 0.9432], ["O", "2i", 0.3868, 0.3655, 0.1701], ["O", "2i", 0.3933, 0.6565, 0.3082], ["O", "2i", 0.4205, 0.37, 0.4308], ["O", "2i", 0.4873, 1.003, 0.6647], ["N", "2i", 0.188, 0.4537, 0.8272], ["N", "2i", 0.2964, 0.9715, 0.6674], ["N", "2i", 0.4172, 0.7586, 0.8588], ["N", "2i", 0.5046, 0.5193, 0.6563]], "relaxed_in": "r²SCAN+rVV10", "starting_structure": "a measured one from the Crystallography Open Database"}, "values": {"refractive_index_at_long_wavelengths": 1.69, "electronic_permittivity": 2.84, "refractive_index_at_589_nm": 1.71, "refractive_index_at_589_nm_by_polarisation": {"at 44° from a": 1.68, "nearly perpendicular to the ac plane": 1.71, "at 32° from c": 1.75}, "birefringence_at_long_wavelengths": 0.067, "birefringence_at_589_nm": 0.073, "abbe_number": 35, "onset_of_direct_absorption_at_1_per_μm_eV": 5.28, "onset_above_band_gap_eV": 0.1, "onset_of_direct_absorption_at_10_per_μm_eV": 5.52, "direct_absorption_at_589_nm_per_μm": 0, "efficiency_of_an_ideal_solar_cell_0.5_μm_thick_by_direct_absorption_percent": 0.0}, "ground_state": {"method": "r²SCAN+rVV10", "program": "dft", "energy_above_hull_meV_per_atom": 759, "magnetic_order": "none"}, "notes_on_the_results": {"notes": ["Every transition is moved up by 1.47 eV, which makes the least direct gap 5.26 eV, as in HSE06. The band gap in HSE06 is 5.18 eV, and without phonons nothing is absorbed between the two.", "The transition across r²SCAN+rVV10's least direct gap, at the zone-boundary point k = (0, 0.5, 0), is forbidden or nearly so: its Kane energy 2|p|²/m is under 0.01 eV. The first transition at that point whose mean Kane energy is 1 eV or more lies 1.15 eV higher.", "The polarisations' onsets lie close together: their spread, from where one reaches 1 per μm to where all do, is 0.05 eV.", "Up to 12 eV, the mean ε₂, smoothed by 0.1 eV, has peaks of 5.0 at 6.6 eV, 1.9 at 9.0 eV and 2.0 at 9.7 eV.", "The remaining notes are on the crystal's structure and ground state.", "Its volume ends 8% smaller than in the measured structure from which it began. The calculation leaves out thermal and zero-point expansion."]}, "run_times": {"this_property": ["HSE06 single point with band energies (44 atoms, 18 k-points, bands at 8 k-points): 22 s on 16 vCPUs (AMD EPYC).", "r²SCAN+rVV10 single point with independent-particle optics (44 atoms, 40 k-points, 20-point k-mesh for the optics, 195 bands, k·p interpolation between the k-points): 35 s on 16 vCPUs (AMD EPYC).", "r²SCAN+rVV10 single point with independent-particle optics (44 atoms, 40 k-points, 1 k-point for the optics, 66 empty bands): 22 s on 16 vCPUs (AMD EPYC).", "Together these used 21 vCPU-minutes."]}}